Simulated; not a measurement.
{"what": "Modifying a surface, as before an etch: added N, on bare Rh(100)", "coverage": "16 N atoms in the cell, which is 13.9 per nm², or 1 for each (1×1) cell of the unreconstructed face", "series": "The coverage changes, through 1, 4, 8, 12 and 16 in the cell.", "method": "Plane-wave PAW DFT in our DFT code, with a smooth cutoff centred on 570 eV, a Γ-centred 3×3 mesh, a dipole correction, and Gaussian smearing of 0.2 eV, extrapolated to zero. Slabs and gases were relaxed in r²SCAN+rVV10. RPBE and rev-vdW-DF2 are single points on the r²SCAN+rVV10 structures and lattice, and of those only rev-vdW-DF2 has dispersion. The cell keeps the untreated lattice, so a modified layer can be strained. Energies have no zero-point, thermal or spin–orbit terms, and none is a barrier. Each slab's energy had a search for lower electronic states, spin-polarised ones included. Each gas is the lowest of a few shapes, in each functional's own lowest spin, which needn't be the measured ground state.", "starting_surface": "Rh₈₀, over 114.8 Å². The slab was cut from the bulk crystal, with 5 atomic layers. The lowest 2 are held at the bulk's places.", "search": "Basin hopping with short anneals, on the learned potentials PET-MAD-XS and PET-MAD-S (1.6), which have no spin, tried 31,782 structures, with the added atoms on the surface, in its bonds and beneath it. From the lowest, 200 more were tried on another learned potential. The lowest structures on like materials, at a lower coverage (repeated at other sites) and with other added elements were also tried here, first on a learned potential. The surface's own atoms could move, but none was added or lost. A structure didn't count if a molecule had come off, if two like added atoms had bonded, if one lay among the held atoms, or if it stood over 6 Å above the starting top. DFT calculated 18 of them and relaxed 4, with PET-MAD-S choosing the optimiser's steps. DFT ranked them without spin, apart from the few that had a search for lower states, and then tried 17 of the others again with spin. The lowest in this cell needn't be the real surface's form, nor one that it can reach.", "known_errors": "This kind's check against measurements passed for structures, and missed for energies and levels. In r²SCAN+rVV10, 25 bond lengths of adatoms on metals, Si and Ge were off by a mean 1.3% (0.03 Å), and the commonest site was right in all 30 layers, though for I on Ni(100) the lowest structure was a rebuilt one, and not the measured overlayer. It overbound H, O, Cl and I on metals by a mean 12% of the bond to the free atom (0.41 eV in 14 cases, against a mark of 8%), and by 28% in the four with a halogen. On those 14, rev-vdW-DF2 erred by 12% and RPBE by 5%. They take the lowest calculated coverage, which can be below the measured one. In r²SCAN+rVV10, eight changes of a work function, ionisation energy or electron affinity were off by a mean 38% (0.51 eV, against a mark of 25%), and 11 of 12 measured signs were right. The largest error was 87% (2.6 eV), for O on diamond, where the search found a rebuilt layer that the real surface needn't have. Against nine measured enthalpies of reactions among main-group gases, the bare electronic energies were off by a mean 2% (0.16 eV) in r²SCAN+rVV10, 8% in RPBE, 5% in rev-vdW-DF2 and 2% in HSE06. Against four of tungsten's fluorides, which also lack spin–orbit coupling, r²SCAN+rVV10 overbound by a mean 7% (0.9 eV). Removal energies haven't been checked against measurements, and aren't etch rates. They can jump by several eV between coverages, with how well the hole heals. Of about 1,600 whose remaining atoms another calculation also reached, a fifth were over 10% lower with the rest in its lowest known form. RPBE's removal energies can be far below the others'. In one test each on Si, TiN and HfO₂, relaxing the slabs in RPBE at its own volume raised them by 1, 5 and 19% (up to 0.65 eV), which closed under a fifth of that difference. A second search, twice as hard and from another seed, ended over 0.05 eV a cell above or below the first in 3 of 78 plain overlayers, and in 33 of 76 rebuilt layers. Those 33 differed by a median 3% of the mean reaction energy (0.04 eV), and four by over 10%. On the same structures and one k-point, VASP differed from our DFT code by a mean 0.7% in both 173 reaction energies (0.01 eV) and 100 removal energies (0.03 eV). Lower structures can still have been missed. A rebuilt layer's shift of levels depends on the structure that its search ended in, which all the methods share. In 76 such layers a second search moved it by a mean 22% (0.24 eV) in r²SCAN+rVV10, and by up to 2 eV, with a change of sign. It moved 78 plain overlayers' shifts by a mean 4%, and seven of those by 0.05 to 0.5 eV.", "doubts": ["Some of these results are doubtful; see the notes after them."], "lowest_structure_in_r²SCAN+rVV10": "Back bonds broken in the cell: 20. Added atoms that lie beneath a neighbour: 8. New bonds among the surface's own atoms: 8 Rh–Rh.", "reaction_energies_eV (negative is downhill)": [{"reaction": "1/2 N₂(g) → N(surface)", "mean_from_the_starting_surface": {"r²SCAN+rVV10": 0.04, "RPBE": 0.59, "rev-vdW-DF2": 0.15}, "methods_on_its_sign": "they agree", "mean_from_12_to_16_in_the_cell": {"r²SCAN+rVV10": 0.73, "RPBE": 1.34, "rev-vdW-DF2": 0.83}}, {"reaction": "N(g) → N(surface)", "mean_from_the_starting_surface": {"r²SCAN+rVV10": -4.76, "RPBE": -4.46, "rev-vdW-DF2": -5.01}, "methods_on_its_sign": "they agree"}, {"reaction": "NH₃(g) → N(surface) + 3/2 H₂(g)", "mean_from_the_starting_surface": {"r²SCAN+rVV10": 1.03, "RPBE": 1.4, "rev-vdW-DF2": 0.99}, "methods_on_its_sign": "they agree"}], "taking_off_an_atom": {"about": "The energy to take one atom of the surface into the gas, alone or with ligands from within 5 Å. PET-MAD-S ranked up to 12 unlike atoms that have enough within that reach, mostly with only their own and the nearest others, and DFT relaxed what the easiest of those left behind. That had no further search, so each value is an upper bound on its reaction's energy in this cell. A lone atom was taken from a modified site. Bonds and moves are net changes, since a like atom can drop into the hole. Only these products were tried.", "from_this_surface": [{"leaves_as": "Rh(g)", "its_unpaired_electrons_in_r²SCAN+rVV10": 3, "energy_eV": {"r²SCAN+rVV10": 7.06, "RPBE": 5.73, "rev-vdW-DF2": 7.17}, "methods_on_the_sign": "they agree", "bonds_cut": {"Rh–Rh": 7, "Rh–N": 3}, "atoms_tried": 4, "largest_move_of_the_rest_Å": 0.2, "doubts": ["Some of these results are doubtful; see the notes after them."], "notes_on_the_results": {"doubts": ["It's magnetic in r²SCAN+rVV10 (9.0 μB over all atoms) but hardly or not at all in RPBE, so that may be r²SCAN's known excess of magnetism."]}}], "from_the_starting_surface": [{"leaves_as": "Rh(g)", "its_unpaired_electrons_in_r²SCAN+rVV10": 3, "energy_eV": {"r²SCAN+rVV10": 6.48, "RPBE": 5.55, "rev-vdW-DF2": 6.83}, "methods_on_the_sign": "they agree", "bonds_cut": {"Rh–Rh": 8}, "atoms_tried": 1, "largest_move_of_the_rest_Å": 0.04, "doubts": ["Some of these results are doubtful; see the notes after them."], "notes_on_the_results": {"doubts": ["In r²SCAN+rVV10 the program warned of: unconfirmed nonmagnetic state."]}}]}, "the_modified_layer": {"about": "All in r²SCAN+rVV10, as means over each group. For the surface's own atoms, two numbers are the values before and after the modification. Bonds are judged by distance. A back bond joins two of the starting surface's atoms, other than H and terminal groups, and counts as broken once it's 25% longer or another atom has gone into it. ICOHP (more negative for a stronger covalent bond, and not a bond energy) and the bond order ICOBI come from our DFT code's own, still provisional projection, and compare only between bonds of the same elements. Bader's charges are left out where their basins are in doubt. Löwdin's depend on the projection, and show only trends.", "added_atoms": [{"atoms": "8 N, bonded to 5 Rh, with at least one of those over 0.6 Å above it", "height_over_those_Å": 0.04, "Bader_charge_e": -0.91, "Löwdin_charge_e": -0.67, "N–Rh": {"length_Å": 1.997, "range_Å": [1.92, 2.12], "ICOHP_eV": -3.58, "ICOBI": 0.48}}, {"atoms": "8 N, bonded to 3 Rh", "height_over_those_Å": 0.94, "Bader_charge_e": -0.72, "Löwdin_charge_e": -0.55, "N–Rh": {"length_Å": 1.888, "ICOHP_eV": -5.08, "ICOBI": 0.77}}], "lowest_and_highest_added_atom_over_the_starting_top_Å": [-1.1, 1.7], "mean_distance_to_the_nearest_like_added_atom_Å": {"N": 2.97}, "the_surface's_atoms": [{"atoms": "12 Rh, bonded to 1 N of the added atoms", "rise_Å": -0.01, "Bader_charge_e": [0.05, 0.14], "change_of_Löwdin_charge_e": 0.06, "back_bonds_an_atom": {"before": 12.0, "kept": 10.7, "broken": 1.3}, "kept_back_bonds": {"to": "Rh", "length_Å": [2.669, 2.767], "ICOHP_eV": [-1.19, -1.0], "ICOBI": [0.212, 0.187]}}, {"atoms": "8 Rh, bonded to 2 N of the added atoms", "rise_Å": 0.33, "Bader_charge_e": [0.0, 0.39], "change_of_Löwdin_charge_e": 0.26, "back_bonds_an_atom": {"before": 10.0, "kept": 9.5, "broken": 0.5, "new": {"Rh": 0.5}}, "kept_back_bonds": {"to": "Rh", "length_Å": [2.66, 2.855], "ICOHP_eV": [-1.25, -0.7], "ICOBI": [0.236, 0.151]}}, {"atoms": "12 Rh, bonded to 3 N of the added atoms", "rise_Å": 0.75, "Bader_charge_e": [-0.04, 0.65], "change_of_Löwdin_charge_e": 0.53, "back_bonds_an_atom": {"before": 8.0, "kept": 6.3, "broken": 1.7, "new": {"Rh": 1.0}}, "kept_back_bonds": {"to": "Rh", "length_Å": [2.658, 2.865], "ICOHP_eV": [-1.36, -0.58], "ICOBI": [0.271, 0.159]}}], "broken_back_bonds_in_the_cell": 20, "the_cell's_net_and_summed_absolute_moments_μB": {"after": [6.59, 9.2], "note": "7.9 of that last sum lies on the held atoms at the slab's back, and not in the modified layer."}}, "levels_eV": {"work_function_before_and_after": {"r²SCAN+rVV10": [5.2, 5.5], "RPBE": [4.92, 5.2], "rev-vdW-DF2": [5.38, 5.62]}, "its_change": {"r²SCAN+rVV10": 0.29, "RPBE": 0.28, "rev-vdW-DF2": 0.24}}, "other_structures": {"others_that_r²SCAN+rVV10_relaxed_to_within_0.01_to_0.2_eV_a_cell": 0}, "structure": {"about": "Relaxed in r²SCAN+rVV10, in Cartesian Å, and without its 32 deepest atoms.", "cell": [[10.714, 0.0, 0.0], [0.0, 10.714, 0.0], [0.0, 0.0, 27.0]], "added": ["N 0.66 7.82 11.21", "N 6.01 2.46 11.21", "N 10.50 3.33 11.21", "N 5.14 8.69 11.21", "N 8.53 5.94 11.20", "N 3.17 0.59 11.20", "N 3.27 5.85 11.20", "N 8.62 0.50 11.20", "N 8.13 8.22 9.58", "N 2.77 2.87 9.58", "N 0.19 0.09 9.58", "N 5.55 5.45 9.58", "N 9.33 4.05 8.41", "N 3.97 9.41 8.41", "N 6.73 1.30 8.41", "N 1.37 6.65 8.41"], "others": ["Rh 9.85 1.73 10.43", "Rh 4.49 7.09 10.43", "Rh 9.77 7.17 10.43", "Rh 4.41 1.81 10.43", "Rh 9.20 4.41 10.36", "Rh 3.84 9.77 10.36", "Rh 7.09 1.16 10.36", "Rh 1.73 6.52 10.36", "Rh 1.12 3.83 10.02", "Rh 6.48 9.19 10.02", "Rh 1.15 9.16 10.02", "Rh 6.51 3.80 10.02", "Rh 1.81 1.12 10.01", "Rh 7.16 6.48 10.01", "Rh 9.15 9.84 10.01", "Rh 3.80 4.48 10.01", "Rh 8.03 2.67 7.86", "Rh 2.67 8.02 7.86", "Rh 5.34 10.71 7.86", "Rh 10.70 5.35 7.86", "Rh 5.34 8.04 7.72", "Rh 10.69 2.68 7.72", "Rh 5.36 2.66 7.72", "Rh 0.01 8.01 7.72", "Rh 8.03 5.34 7.67", "Rh 2.67 10.70 7.67", "Rh 8.02 10.71 7.67", "Rh 2.66 5.35 7.67", "Rh 8.05 8.04 7.67", "Rh 0.00 0.01 7.67", "Rh 2.69 2.68 7.67", "Rh 5.36 5.37 7.67", "Rh 6.70 6.70 5.78", "Rh 9.38 9.38 5.78", "Rh 1.34 1.35 5.78", "Rh 4.03 4.02 5.78", "Rh 4.04 6.69 5.77", "Rh 9.40 1.33 5.77", "Rh 4.01 1.36 5.77", "Rh 9.37 6.72 5.77", "Rh 6.67 4.02 5.75", "Rh 6.70 9.35 5.75", "Rh 1.32 9.38 5.75", "Rh 1.35 3.99 5.75", "Rh 4.01 9.38 5.73", "Rh 9.37 4.02 5.73", "Rh 6.70 1.33 5.73", "Rh 1.34 6.69 5.73"]}, "notes_on_the_results": {"doubts": ["It's magnetic in r²SCAN+rVV10 (9.2 μB over all atoms) but hardly or not at all in RPBE, so that may be r²SCAN's known excess of magnetism.", "Of the starting surface: In r²SCAN+rVV10 the program warned of: unconfirmed nonmagnetic state."]}, "run_times": ["r²SCAN+rVV10 relaxation of the starting surface in our DFT code, with other functionals' single points (80 atoms): 3,024 s on 16 vCPUs (AMD EPYC).", "r²SCAN+rVV10 relaxations of a gas in our DFT code, with other functionals' single points, 5 runs (1 to 4 atoms): 29 to 394 s each on 8 vCPUs (AMD EPYC, Intel Xeon).", "relaxations with the treatment undone, on the learned potential PET-MAD-S (1.6): 23 s on 32 vCPUs (AMD EPYC).", "r²SCAN+rVV10 relaxations of the surfaces that products leave behind, in our DFT code, with other functionals' single points, 2 runs (79 to 95 atoms): 1,570 to 3,213 s each on 32 vCPUs (AMD EPYC).", "basin hopping on the learned potentials PET-MAD-XS and PET-MAD-S (1.6), 2 runs (96 atoms): 2,050 to 3,466 s each on 16 vCPUs (AMD EPYC, Intel Xeon).", "random changes to structures, with no calculation: 7 s on 4 vCPUs (AMD EPYC).", "relaxations with a learned potential, and not DFT, 4 runs (96 atoms): 1 to 26 s each on one shared H100.", "r²SCAN+rVV10 relaxations of a coverage's candidates in our DFT code, with other functionals' single points, 2 runs (96 atoms): 6,320 to 9,648 s each on 32 vCPUs (AMD EPYC, Intel Xeon)."]}